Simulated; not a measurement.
{"formula": "Ba3SiO", "space_group": "Imma", "property": "band gap", "method": {"name": "HSE06, without phonons or spin–orbit coupling, but for the values that name the coupling", "program": "dft"}, "notes": ["The change that spin–orbit coupling makes to the gap is from HSE06 made self-consistent with it."], "values": {"band_gap_eV": 0.33, "gap_type": "direct", "valence_top_at": "Γ", "conduction_bottom_at": "Γ", "least_direct_gap_eV": 0.33, "band_gap_with_spin_orbit_eV": 0.34, "least_direct_gap_with_spin_orbit_eV": 0.34}, "measured": ["Measured on Ba3SiO (orthorhombic inverse perovskite, Pnma): band gap 0.62 eV (ceramic, 300 K, diffuse reflectance)."], "structure": {"cell": {"a": 7.521, "b": 10.699, "c": 7.541}, "sites": [["Ba", "4e", 0, 0.25, 0.0781], ["Ba", "8g", 0.25, 0.5404, 0.25], ["Si", "4e", 0, 0.25, 0.5104], ["O", "4a", 0, 0, 0]], "relaxed_in": "r²SCAN+rVV10", "starting_structure": "a guess, made by putting other elements into another crystal's structure, and relaxing or resizing it with learned potentials"}, "ground_state": {"method": "r²SCAN+rVV10", "program": "dft", "energy_above_hull_meV_per_atom": 0, "band_gap_eV": 0.17, "magnetic_order": "none"}, "notes_on_the_results": {"on_the_method": {"known_error": "In our tests on 27 semiconductors to which it gave under 1 eV, HSE06 missed the measured gap by 0.2 eV on average."}}, "run_times": {"this_property": ["HSE06 single point, 2 runs (10 atoms): 9 s (3×3×3 k-mesh) and 18 s (48 k-points) on 16 vCPUs (AMD EPYC).", "HSE06 single point with band energies, 5 runs (10 atoms, bands at 4 k-points): from 16 s (3×3×3 k-mesh) to 24 s (48 k-points) on 16 vCPUs (AMD EPYC), summing to 98 s.", "r²SCAN+SOC single point with band energies (10 atoms, 48 k-points, with a search for the band edges over many further k-points): 9 s on 16 vCPUs (AMD EPYC).", "HSE06+SOC single point (10 atoms, 3×3×3 k-mesh): 50 s on 16 vCPUs (AMD EPYC).", "HSE06+SOC single point with band energies, 3 runs (10 atoms, 3×3×3 k-mesh, bands at 4 k-points): 1.9 to 2.1 min each on 16 vCPUs (AMD EPYC), summing to 5.9 min.", "r²SCAN single point, 2 runs (10 atoms): 7 s (3×3×3 k-mesh) and 12 s (5×5×5 k-mesh) on 4 vCPUs.", "r²SCAN single point with band energies (10 atoms, 72 k-points, bands at 92 k-points): 10 s on 16 vCPUs (AMD EPYC).", "r²SCAN single point with band energies, 2 runs (10 atoms, 72 k-points, bands at 4 k-points): 8 to 9 s each on 4 vCPUs.", "Together these used 2.5 vCPU-hours."]}}